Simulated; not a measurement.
{"formula": "Ba12FeSi3S20", "space_group": "Pm", "property": "surface energy and band edges", "of": {"face": "(1 0 0)", "terminations": ["S, with Si (out of SiS2) at 0.37 Å, 3 S (out of SiS3) at 1.41 Å and Ba at 2.17 Å beneath it as cut", "S, with Si (out of SiS3) at 0.37 Å, 2 S (out of SiS2) at 1.40 Å, S at 1.50 Å and Ba at 2.05 Å beneath it as cut"]}, "method": {"name": "r²SCAN+rVV10 on a slab", "program": "dft", "known_error": "We haven't tested such a face's values against measurement."}, "notes": ["The slab was started in the crystal's magnetic order, and no other was tried at the face.", "The surface stress is rough: in our test on one face of a metal, it went from 0.8 to 1.9 N/m with the mesh and the thickness.", "The moments are sizes, for each element's outermost atoms, however deep those lie. Each is within a sphere whose radius is about 0.4 of its atom's shortest bond, so a change in that bond at the face changes the value by that alone.", "The cut isn't flat, but goes round some atoms.", "The slab's two sides differ, so its energy and stress are their means, and any pair of numbers is in the order of the terminations.", "The slab's atoms weren't shaken in DFT, so any distortion that orders the orbitals at the face may have been missed. In our tests with a U on six faces whose ions have a choice of orbitals, shaking lowered two surface energies, by 12 and 23%.", "The slab is bare and stoichiometric. A learned potential (PET-OMat) chose its cut and starting positions, from which r²SCAN+rVV10 relaxed it, with its middle held. A reconstruction may have been missed.", "The remaining notes are on the crystal's structure and ground state.", "Without a U, the gap in r²SCAN+rVV10 of a compound with moments on an open d shell can be several times too narrow.", "r²SCAN+rVV10 can choose the wrong magnetic order, or give one to a crystal that really has none."], "caution": "Some of these results are doubtful; see the notes after them.", "structure": {"cell": {"a": 8.536, "b": 9.531, "c": 11.88, "beta": 91.11}, "sites": [["Ba", "1a", 0, 0, 0], ["Ba", "1a", 0.2923, 0, 0.4903], ["Ba", "1b", 0.4936, 0.5, 0.4511], ["Ba", "1b", 0.7765, 0.5, 0.9513], ["Ba", "2c", 0.3134, 0.273, 0.792], ["Ba", "2c", 0.4733, 0.2294, 0.1582], ["Ba", "2c", 0.8011, 0.2374, 0.6514], ["Ba", "2c", 0.9656, 0.2696, 0.2947], ["Fe", "1a", 0.7049, 0, 0.3831], ["Si", "1a", 0.5808, 0, 0.8753], ["Si", "1b", 0.0811, 0.5, 0.5718], ["Si", "1b", 0.1962, 0.5, 0.0706], ["S", "1a", 0.0641, 0, 0.7252], ["S", "1a", 0.2095, 0, 0.2382], ["S", "1a", 0.3691, 0, 0.9643], ["S", "1a", 0.5362, 0, 0.6989], ["S", "1a", 0.7581, 0, 0.2007], ["S", "1a", 0.9223, 0, 0.4865], ["S", "1b", 0.0383, 0.5, 0.748], ["S", "1b", 0.2398, 0.5, 0.2472], ["S", "1b", 0.406, 0.5, 0.9804], ["S", "1b", 0.5672, 0.5, 0.71], ["S", "1b", 0.7101, 0.5, 0.2058], ["S", "1b", 0.8693, 0.5, 0.4785], ["S", "2c", 0.0756, 0.3143, 0.0275], ["S", "2c", 0.2007, 0.3142, 0.5308], ["S", "2c", 0.5799, 0.1952, 0.4217], ["S", "2c", 0.7019, 0.1852, 0.918]], "relaxed_in": "r²SCAN+rVV10", "starting_structure": "a calculated one from the Materials Project", "slab": {"atoms": 216, "thickness_A": 25.6, "surface_cell": {"a": 11.88, "b": 19.06, "gamma": 90.0}}}, "values": {"mean_surface_energy_J_per_m2": 0.76, "ionisation_energy_eV": null, "electron_affinity_eV": null, "mean_tensile_surface_stress_averaged_over_directions_N_per_m": -0.1, "outer_atoms_move_out_from_slab_middle_A": [{"S": -0.11}, {"S": -0.12}], "moment_within_spheres_of_topmost_atoms_μB": [{"Fe": 3.32, "S": 0.0}, {"Fe": 3.37, "S": 0.0}], "their_moment_within_spheres_in_the_crystal_μB": [{"Fe": 3.29, "S": 0.0}, {"Fe": 3.29, "S": 0.0}]}, "ground_state": {"method": "r²SCAN+rVV10", "program": "dft", "energy_above_hull_meV_per_atom": 4, "magnetic_order": "antiferromagnetic"}, "notes_on_the_results": {"notes": ["Once relaxed, the slab seems to have an electric field inside, which tilts its levels from one face to the other. So its levels are unreliable, and aren't given as values.", "The slab has next to no gap. That may be because its faces have states of their own or charge passes between them, but also because its d or f electrons have filled other orbitals than in the crystal, so all its values are doubtful.", "The cut breaks 15.9 Ba–S (3.16 to 3.51 Å) and 1.8 Si–S (2.10 Å) bonds per nm², besides 3.5 Ba–S (3.79 to 3.80 Å) contacts, for the two new faces together.", "Another cut of this face gives 0.72 J/m², as the mean of its two sides."]}, "run_times": {"this_property": ["The learned potential PET-OMat, first guess at the structure, which DFT may not use (72 atoms): 14 s on 4 vCPUs (AMD EPYC).", "The learned potential PET-OMat, screening and relaxations of candidate slabs, 8 runs: from 12 s (at most 96 atoms) to 8.9 min (at most 200 atoms, 8 faces) on 16 vCPUs, summing to 19 min.", "r²SCAN+rVV10 single point, 21 runs (spin-polarised): from 7.3 min (216 atoms, 6 k-points, cell with vacuum) to 74 min (216 atoms, 21 k-points, cell with vacuum) on 32 vCPUs, summing to 7.4 h.", "r²SCAN+rVV10 single point, 16 runs (spin-polarised): from 69 s (72 atoms, 24 k-points) to 21 min (144 atoms, 12 k-points, cell with vacuum) on 16 vCPUs, summing to 89 min.", "r²SCAN+rVV10 relaxation in a fixed cell, 3 runs (spin-polarised, cell with vacuum): from 5.7 min (72 atoms, 6 k-points, 6 steps) to 7.2 min (144 atoms, 6 k-points, 6 steps) on 16 vCPUs, summing to 19 min.", "r²SCAN+rVV10 relaxation in a fixed cell, 8 runs (spin-polarised, cell with vacuum): from 3.8 min (144 atoms, 4 k-points, 6 steps) to 46 min (216 atoms, 10 k-points, 6 steps) on 32 vCPUs, summing to 2.0 h.", "r²SCAN+rVV10 single point with band energies, 3 runs (spin-polarised): from 21 s (72 atoms, 4 k-points, bands at 1 k-point) to 29 min (144 atoms, 12 k-points, bands at 17 k-points, cell with vacuum) on 16 vCPUs, summing to 30 min.", "r²SCAN+rVV10 single point with band energies, 2 runs (216 atoms, 15 k-points, bands at 9 k-points, spin-polarised, cell with vacuum): 29 to 51 min each on 32 vCPUs (Intel Xeon).", "HSE06 single point with band energies, 2 runs (72 atoms, 4 k-points, bands at 3 k-points, spin-polarised): 3.2 to 3.4 min each on 32 vCPUs (AMD EPYC).", "PBEsol+U single point, 4 runs (72 atoms, 2 k-points, spin-polarised): 44 to 68 s each on 4 vCPUs (AMD EPYC), summing to 3.6 min.", "PBEsol+U search for the lowest filling of the orbitals (72 atoms, 2 k-points, spin-polarised, light settings): 2.0 min on 4 vCPUs (AMD EPYC).", "HSE06 single point (72 atoms, 4 k-points, spin-polarised, cell with vacuum): 15 min on 16 vCPUs (Intel Xeon).", "HSE06 single point, out of memory, 3 runs (144 atoms, spin-polarised, cell with vacuum): from 22 s (3 k-points) to 90 s (4 k-points) on 16 vCPUs, summing to 2.8 min.", "Together these used 393 vCPU-hours.", "These runs were for 9 cuts of its faces together."]}}